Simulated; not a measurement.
{"formula": "Ca2MnIr3Si4", "space_group": "P-4m2", "property": "Bader charges", "method": {"name": "r²SCAN, with Bader's analysis of the density", "program": "our DFT code", "known_error": "In our tests on over 100 crystals, our DFT code's and VASP's mean charges of an element differed by 0.01 e in the median, and by about 0.3 e at most, in perchlorates, where our DFT code's match a calculation with all the electrons."}, "notes": ["Sites are numbered by element in the order of the structure's list, and are given only where an element's atoms differ by 0.05 e or more.", "A Bader charge is not an oxidation state: in a salt it's usually smaller, and in an alloy it also counts how the atoms share the space.", "Our own script averages the atoms' charges, and gives any maximum of the density on a bond between two like atoms of a non-metal or metalloid to those atoms.", "Electrons between the atoms, as in an electride, count as an atom's unless the density has a maximum there.", "The values leave out spin–orbit coupling.", "The remaining notes are on the crystal's structure and ground state.", "r²SCAN can give a metal moments that are too large, or that the real one lacks, and can choose the wrong order."], "structure": {"cell": {"a": 4.045, "c": 10.261}, "sites": [["Ca", "2g", 0, 0.5, 0.2507], ["Mn", "1a", 0, 0, 0], ["Ir", "1b", 0.5, 0.5, 0], ["Ir", "2g", 0, 0.5, 0.6264], ["Si", "1c", 0.5, 0.5, 0.5], ["Si", "1d", 0, 0, 0.5], ["Si", "2g", 0, 0.5, 0.8664]], "relaxed_in": "r²SCAN", "starting_structure": "a calculated one from the Alexandria database"}, "values": {"mean_charges_e": {"Ca": 1.41, "Mn": 0.5, "Ir": -2.11, "Si": 0.75}, "charges_of_unlike_sites_e": {"Ir1": -1.68, "Ir2": -2.32, "Si1": 1.34, "Si2": 1.38, "Si3": 0.14}, "mean_basin_volumes_Å3": {"Ca": 12.5, "Mn": 12.8, "Ir": 26.0, "Si": 13.0}}, "ground_state": {"method": "r²SCAN", "program": "our DFT code", "energy_above_hull_meV_per_atom": 76, "magnetic_order": "antiferromagnetic"}, "run_times": {"this_property": ["Our DFT code, r²SCAN single point with Bader charges (20 atoms, 432 k-points, spin-polarised): 72 s on 16 vCPUs (AMD EPYC)."]}}